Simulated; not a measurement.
{"formula": "TlSr2SbO6", "space_group": "P2_1/c", "property": "electric field gradients and quadrupole couplings", "method": {"name": "r²SCAN", "program": "dft", "known_error": "In our tests on 74 crystals, 83 quadrupole couplings of various elements lay typically 10% from the measured ones, and within 25% four times in five, though small ones can be far off."}, "notes": ["The gradients are for atoms at rest. Vzz is the tensor's principal value of largest size. A coupling is the size of eQVzz/h, for the isotope's tabulated quadrupole moment Q (Stone, IAEA, INDC(NDS)-0833, 2021). A site's number counts its element's sites in the structure's order.", "Spin–orbit coupling is left out, which can move the gradients at and beside Tl and Sb. In our tests it moved some heavy elements' by next to nothing, and Bi's in Bi₂Se₃ by over half.", "We haven't compared a gradient at Tl with measurement, so the known error doesn't cover it.", "The remaining notes are on the crystal's structure and ground state.", "The gap in r²SCAN is typically 20 to 30% too narrow, by our tests."], "caution": "Some of these results are doubtful; see the notes after them.", "structure": {"cell": {"a": 5.797, "b": 5.889, "c": 10.044, "beta": 125.16}, "sites": [["Tl", "2a", 0, 0, 0], ["Sr", "4e", 0.2595, 0.0427, 0.7496], ["Sb", "2d", 0.5, 0, 0.5], ["O", "4e", 0.1797, 0.0289, 0.2659], ["O", "4e", 0.2652, 0.6925, 0.0423], ["O", "4e", 0.3599, 0.2246, 0.0485]], "relaxed_in": "r²SCAN", "starting_structure": "a calculated one from the Alexandria database"}, "values": {"sites": {"Tl": {"Vzz_1e21_V_per_m2": -3.55, "asymmetry": 0.81}, "Sr": {"Vzz_1e21_V_per_m2": -5.16, "asymmetry": 0.28, "isotope": "87Sr", "quadrupole_coupling_size_MHz": 38.1, "highest_NQR_line_MHz": 6.31}, "Sb": {"Vzz_1e21_V_per_m2": 1.0, "asymmetry": 0.4, "Vzz_axis": "at 43° to its shortest bond (to O)", "isotope": "121Sb", "quadrupole_coupling_size_MHz": 13.2, "highest_NQR_line_MHz": 3.83}, "O1": {"Vzz_1e21_V_per_m2": 11.1, "asymmetry": 0.18, "isotope": "17O", "quadrupole_coupling_size_MHz": 6.88, "highest_NQR_line_MHz": 2.05}, "O2": {"Vzz_1e21_V_per_m2": 11.1, "asymmetry": 0.05, "isotope": "17O", "quadrupole_coupling_size_MHz": 6.89, "highest_NQR_line_MHz": 2.07}, "O3": {"Vzz_1e21_V_per_m2": 10.9, "asymmetry": 0.07, "isotope": "17O", "quadrupole_coupling_size_MHz": 6.72, "highest_NQR_line_MHz": 2.01}}}, "ground_state": {"method": "r²SCAN", "program": "dft", "energy_above_hull_meV_per_atom": 0, "magnetic_order": "none"}, "notes_on_the_results": {"notes": ["By Löwdin's projections, Sb's p orbital along the axis of Vzz holds 0.59 electrons, and the two across it 0.59 each on average. These counts move charge from anions to cations, so they compare only between sites with like neighbours, and to about 0.03 electron. In our tests an imbalance of under 0.2 electron followed the gradient poorly.", "Where the asymmetry is near 1, Vzz's sign and axis say little."]}, "run_times": {"this_property": ["r²SCAN single point with electric field gradients (20 atoms, 150 k-points): 13 s on 16 vCPUs (Intel Xeon).", "r²SCAN single point (20 atoms, 150 k-points): 15 s on 16 vCPUs (Intel Xeon).", "Together these used 7.5 vCPU-minutes."]}}